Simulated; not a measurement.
{"formula": "RbNdO2", "space_group": "R-3m", "property": "dielectric response", "method": {"name": "r²SCAN perturbation theory, at 0 K", "program": "our DFT code", "known_error": "In our tests against measurements, in r²SCAN, electronic permittivities of main-group and closed-shell compounds were typically 4% too high (65 crystals), and static ones under 20 were 4% off (85, mostly measured at room temperature); in oxides with 4f in the core, three electronic ones were within 7% and four static ones under 30 were 1 to 22% off."}, "notes": ["The indices and the reflectance, at normal incidence, hold well below the gap and above the vibrations, and the polarisability is by Clausius and Mossotti's relation. A single permittivity is a mean over directions, and the single index and the reflectance follow from the mean electronic permittivity. The principal indices are listed lowest first, and the birefringence is their spread.", "Tensors have x along a and y in the plane of a and b, and a Born tensor is that of the atom at its site's listed position, with a row for each direction of the field.", "The listed frequencies are harmonic, at Γ and transverse, with each degenerate set given once. Stability away from Γ wasn't calculated.", "The remaining notes are on the crystal's structure and ground state.", "Nd is calculated as trivalent, with its 4f electrons held in the core, so their moment and levels are left out. Its PAW file is pslibrary's, regenerated with an added f projector that was set by agreement with VASP.", "The gap in r²SCAN is usually too narrow, but the 4f levels that are left out, above all Pr's and Tb's, can really lie inside a wide gap, and make the real one narrower still."], "values": {"static_permittivity": 16.9, "electronic_permittivity": 3.58, "ionic_permittivity": 13.4, "refractive_index": 1.89, "principal_refractive_indices": [1.791, 1.939, 1.939], "birefringence": 0.148, "reflectance_below_the_gap": 0.095, "electronic_polarisability_Å3_per_formula_unit": 8.33, "static_permittivity_tensor": [[20.2, 0, 0], [0, 20.2, 0], [0, 0, 10.5]], "electronic_permittivity_tensor": [[3.76, 0, 0], [0, 3.76, 0], [0, 0, 3.21]], "born_charges_e": [{"site": "Rb", "mean": 1.25, "tensor": [[1.07, 0, 0], [0, 1.07, 0], [0, 0, 1.61]]}, {"site": "Nd", "mean": 3.81, "tensor": [[4.43, 0, 0], [0, 4.43, 0], [0, 0, 2.57]]}, {"site": "O", "mean": -2.53, "tensor": [[-2.75, 0, 0], [0, -2.75, 0], [0, 0, -2.09]]}], "infrared_active_frequencies_cm-1": [66, 136, 210, 306], "permittivity_that_each_adds": [0.23, 1.22, 10.7, 1.2], "other_optical_frequencies_cm-1": [337, 446], "highest_polar_longitudinal_frequency_cm-1": 483}, "structure": {"cell": {"a": 3.647, "c": 19.679}, "sites": [["Rb", "3a", 0, 0, 0], ["Nd", "3b", 0, 0, 0.5], ["O", "6c", 0, 0, 0.2275]], "relaxed_in": "r²SCAN", "starting_structure": "a measured one from the Crystallography Open Database"}, "ground_state": {"method": "r²SCAN", "program": "our DFT code", "energy_above_hull_meV_per_atom": 0, "magnetic_order_without_4f_moments": "none"}, "notes_on_the_results": {"notes": ["Of the 13.4 that the ions add to the mean permittivity, 10.7 comes from the vibration at 210 cm⁻¹ (kinetic energy 85% O and 14% Nd), 1.22 from that at 136 cm⁻¹ (66% Rb, 20% Nd and 14% O) and 1.20 from that at 306 cm⁻¹ (74% O and 25% Nd). The lowest vibration that adds 0.1 or more is at 66 cm⁻¹ (67% Rb and 31% Nd), and adds 0.23. The polar vibrations' mean frequency, weighted by what each adds and taken over inverse squares, is 189 cm⁻¹.", "The lowest optical vibration's kinetic energy is 67% Rb and 31% Nd, and the highest one's 100% O.", "The structure's symmetry forbids piezoelectricity."]}, "run_times": {"this_property": ["Our DFT code, r²SCAN DFPT Γ-point phonons, permittivity and Born charges with their ground state (4 atoms, 196 k-points, 256-point k-mesh for the field's response in a reduced basis, 672-point k-mesh for the sum of the electric susceptibility): 3.3 min on 4 vCPUs (Intel Xeon)."]}}